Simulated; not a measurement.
{"formula": "VMn2B4", "space_group": "Immm", "property": "magnetic ground state among collinear orders", "method": {"name": "r²SCAN", "program": "dft", "known_error": "On metals of V to Ni other than oxides and halides in our tests, it told rightly whether a magnet has a net moment or is an antiferromagnet in 82 of 96, made strong magnets' net moments 14% too large on average, and gave moments to 13 of 22 that have no magnetic order. Its competing phases and elements may have used one too. Put on one zero, their energies agreed within 0.13 meV per atom in nine of ten, but about one magnetic run in fifty ended in another state."}, "notes": ["The moments are spins alone, and a site's is that within a sphere whose radius is about 0.4 of its atom's shortest bond.", "A label such as B2 counts that element's sites, in the structure's order.", "Moments that are too large can reverse the polarisation's sign, as they do in iron.", "In our tests r²SCAN made most magnetic metals' net moments too large, a few by over half. A weak moment can be several times too large, and even a large one may not be real."], "caution": "Some of these results are doubtful; see the notes after them.", "values": {"magnetic_order": "ferromagnetic", "kind_of_order_is_decided_in_this_method": true, "net_moment_μB_per_formula_unit": 4.55, "magnetisation_T": 0.93, "site_moments_μB": {"Mn": 2.28, "B2": -0.07}, "spin_polarisation_at_fermi_level_percent": -20, "list_of_orders": [{"order": "parallel spins", "energy_meV_per_magnetic_atom": 0}, {"order": "spins opposed in none of the Mn–Mn pairs at 2.67 Å, none at 3.02 Å and all at 4.75 Å", "energy_meV_per_magnetic_atom": 63}, {"order": "spins opposed in 1/4 of the Mn–Mn pairs at 2.67 Å, none at 3.02 Å and half at 4.75 Å", "energy_meV_per_magnetic_atom": 111}, {"order": "spins opposed in half of the Mn–Mn pairs at 2.67 Å, none at 3.02 Å and all at 4.75 Å", "energy_meV_per_magnetic_atom": 157}, {"order": "spins opposed in all of the Mn–Mn pairs at 2.67 Å, none at 3.02 Å and none at 4.75 Å", "energy_meV_per_magnetic_atom": 205}]}, "structure": {"cell": {"a": 2.956, "b": 3.023, "c": 12.762}, "sites": [["V", "2a", 0, 0, 0], ["Mn", "4j", 0.5, 0, 0.1862], ["B", "4i", 0, 0, 0.4323], ["B", "4j", 0.5, 0, 0.3582]], "relaxed_in": "r²SCAN", "starting_structure": "a calculated one, made by putting other elements into a structure from the Materials Project or the Crystallography Open Database and relaxing it with the learned potential PET-OMat"}, "ground_state": {"method": "r²SCAN", "program": "dft", "energy_above_hull_meV_per_atom": 0}, "notes_on_the_results": {"notes": ["By their coarse meshes of k-points, the list's energies can be several meV off.", "The polarisation is averaged over about 0.1 eV, and is negative since it favours the minority spin.", "This is the lowest state found from 17 collinear starts. The list's distances and energies, per Mn, are from rougher runs with fewer k-points, on the structure relaxed from parallel spins. With the two compared states relaxed and with the full k-points, the best other state lies 60 meV per Mn higher. The list leaves out further states, from +185 up."]}}